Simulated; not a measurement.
{"formula": "Li4TaNb3O12", "space_group": "R3", "property": "core-level binding energy in X-ray photoemission", "of": {"line": "Nb 3d5/2"}, "method": {"name": "HSE06 without the valence electrons' spin–orbit coupling, with a core electron taken out of one atom in a supercell of 80 atoms, and the valence electrons relaxed (ΔSCF)", "program": "dft", "known_error": "In our tests without moments, this calculation in HSE06 put 15 measured lines of elements past Ti too low by 0.4 to 2.8 eV, so only differences between one element's crystals should be set against measurements."}, "notes": ["The hole leaves the supercell charged. The DFT code adds 0.45 eV for its periodic images, with the electrons' permittivity of 4.7 to 4.9 that it gives in r²SCAN.", "Counted from the valence band's top, an energy tells as much of that top as of the atom's charge, and a spectrum that is counted from the Fermi level would lie higher.", "The sites of Nb are numbered as the structure lists them, and a value without a site is the mean over its atoms.", "The energies are the calculation's own, with no measured line to set their scale. In the supercell, the DFT code's search for a lower state of the electrons was off. Satellites, vibrations and surfaces are left out.", "The remaining notes are on the crystal's structure and ground state.", "In a wide-gap oxide of Ti, V, Nb, Ta, Mo or W, the gap in r²SCAN is typically 0 to 15% below the measured edge of absorption, by our tests."], "structure": {"cell": {"a": 5.137, "c": 27.725}, "sites": [["Li", "3a", 0, 0, 0], ["Li", "3a", 0, 0, 0.248], ["Li", "3a", 0, 0, 0.4984], ["Li", "3a", 0, 0, 0.7486], ["Ta", "3a", 0, 0, 0.3573], ["Nb", "3a", 0, 0, 0.1076], ["Nb", "3a", 0, 0, 0.6077], ["Nb", "3a", 0, 0, 0.8577], ["O", "9b", 0.0099, 0.3783, 0.4732], ["O", "9b", 0.0105, 0.6318, 0.723], ["O", "9b", 0.0101, 0.6316, 0.2232], ["O", "9b", 0.0108, 0.3799, 0.9732]], "relaxed_in": "r²SCAN", "starting_structure": "an ordered model of a disordered alloy, made by putting other elements into a structure from the Materials Project or the Crystallography Open Database and relaxing it with the learned potential PET-OMat"}, "values": {"binding_energy_from_the_valence_band_top_eV": 202.76, "binding_energy_from_the_valence_band_top_by_site_eV": {"Nb1": 202.72, "Nb2": 202.83, "Nb3": 202.74}, "counted_from": "the valence band's top"}, "ground_state": {"method": "r²SCAN", "program": "dft", "energy_above_hull_meV_per_atom": 1, "magnetic_order": "none"}, "notes_on_the_results": {"notes": ["The same calculation in plain r²SCAN gives a mean of 204.52 eV. Part of that difference is the core's own, and alike in all of the element's crystals."]}, "run_times": {"this_property": ["HSE06 single point (20 atoms, 36 k-points): 23 s on 16 vCPUs (AMD EPYC).", "r²SCAN DFPT permittivity and Born charges with their ground state (20 atoms, 49 k-points, further k-points of its own for the field's response): 15 s on 16 vCPUs (AMD EPYC).", "pydefect, image-charge correction: 1 s on 4 vCPUs (Intel Xeon).", "HSE06 ΔSCF core-level binding energy from a ground state and a spin-polarised core-hole run, 3 runs (80 atoms, 9 k-points): 24 to 26 min each on 16 vCPUs (AMD EPYC), summing to 75 min.", "r²SCAN single point (20 atoms, 36 k-points): 10 s on 4 vCPUs (AMD EPYC).", "r²SCAN ΔSCF core-level binding energy from a ground state and a spin-polarised core-hole run, 3 runs (80 atoms, 9 k-points): 58 to 83 s each on 16 vCPUs (AMD EPYC), summing to 3.5 min.", "Together these used 21 vCPU-hours."]}}